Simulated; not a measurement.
{"material": "amorphous Zn₀.₆Si₀.₄O₁.₄ on GaN", "family": "amorphous insulators on GaN and silicon carbide", "design": {"channel": "GaN", "host": "Zn", "guest": "Si", "share": 0.4, "nitrogen": 0}, "what": "one periodic stack of amorphous Zn₀.₆Si₀.₄O₁.₄ and GaN(0001), with two interfaces", "formula": "Ga120Zn33H18N120O86Si22", "method": "Quenched from the melt with the learned potential PET-MAD, and partly relaxed in r²SCAN with the channel's inner planes held. The barriers use this stack's line-up, HSE06 edges for the channel, and dielectric-dependent PBE0 edges for the vibrating glass. The channel is two mirrored halves, whose backs are capped with hydrogen and face each other across a gap.", "check_against_measurements": {"summary": "Barriers for holes were compared with 18 photoemission values from three groups, mostly of simple oxides on GaN. A change of insulator within one group's values was 0.63 eV off, against 1.03 eV for predicting no change, but among the metal oxides alone it was hardly better than predicting no change. Barriers for electrons failed the same check (1.6 eV off, no better than no change), and oxynitrides, the interface's own dipole and the other properties are unchecked.", "properties": {"barrier for holes": {"bar": "missed, with an error in a change of 0.63 eV, where 0.5 was allowed and predicting no change gives 1.03", "least_change_taken_as_resolved": "0.65 eV"}}, "failed": {"barrier for electrons": "an error in a change of 1.63 eV, against a bar of 0.50 and 1.60 for predicting no change"}}, "known_limit": "Against 12 measured cases on GaN and SiC, ten of this method's conduction edges were within about 0.8 eV, as often high as low. MgO's was about 3 eV too low, and that of an oxide of Al and Ti 1.5 eV too high. So a change in the barrier for electrons between insulators was no better than predicting none.", "caveats": ["By our own rule, a cell is partly crystallised if its cations' strongest Bragg peak is over half a perfect crystal's. Glassy ones have 0.15 to 0.4 of it, and some lie between.", "The hybrid's gaps of these glasses can miss those of real films by about 2 eV either way. Silica's is 9.9 eV against a measured 8.9 (Afanas'ev and Stesmans, 2000), and MgO's barriers on GaN are 2.3 eV for holes and 0.1 for electrons, against a measured 1.2 and 2.8 (Supardan and colleagues, 2019)."], "against_photoemission": "This very pair wasn't compared. In the check's ZnO on GaN, the barrier for holes is 0.71 eV below one group's measured value. This design may miss by another amount.", "quench_ps": 14.1, "partly_crystallised": false, "strongest_bragg_peak_of_the_cations": 0.158, "barriers_ev": {"electrons": 1.354, "holes": 1.381}, "r2scan_gap_at_one_k_point_ev": 1.63, "largest_force_left_ev_angstrom": 0.035, "structure_from_learned_potential": {"lattice_angstrom": [[9.567, 5.524, 0.0], [-9.567, 5.524, 0.0], [0.0, 0.0, 48.336]], "sites_fractional": [["Ga", 0.9987, 0.4962, 0.5799], ["Ga", 0.1673, 0.8315, 0.5793], ["Ga", 0.9981, 0.9968, 0.5825], ["Ga", 0.1652, 0.3312, 0.5798], ["Ga", 0.3326, 0.6634, 0.5782], ["Ga", 0.3378, 0.1683, 0.5811], ["Ga", 0.5009, 0.4981, 0.5822], ["Ga", 0.6653, 0.8291, 0.5793], ["Ga", 0.4974, 0.9942, 0.5808], ["Ga", 0.6672, 0.3343, 0.5799], ["Ga", 0.8338, 0.6647, 0.5802], ["Ga", 0.8328, 0.1638, 0.5779], ["N", 0.1641, 0.6626, 0.5665], ["N", 0.3339, 0.9997, 0.5672], ["N", 0.1654, 0.164, 0.5685], ["N", 0.3324, 0.4958, 0.5676], ["N", 0.4989, 0.8304, 0.5663], ["N", 0.5004, 0.3344, 0.5668], ["N", 0.6661, 0.6621, 0.5668], ["N", 0.8348, 0.9976, 0.5668], ["N", 0.6637, 0.1621, 0.5677], ["N", 0.836, 0.4996, 0.5666], ["N", 0.0015, 0.8341, 0.5677], ["N", 0.0006, 0.3316, 0.5662], ["Ga", 0.1658, 0.6659, 0.5264], ["Ga", 0.3337, 0.0005, 0.5269], ["Ga", 0.1663, 0.1657, 0.5274], ["Ga", 0.3339, 0.4991, 0.5268], ["Ga", 0.5003, 0.8336, 0.5263], ["Ga", 0.4999, 0.334, 0.5269], ["Ga", 0.6663, 0.6654, 0.5269], ["Ga", 0.8341, 0.9992, 0.5266], ["Ga", 0.6656, 0.1659, 0.5269], ["Ga", 0.8338, 0.5002, 0.5266], ["Ga", 1.0, 0.8337, 0.5271], ["Ga", 0.0006, 0.3336, 0.5262], ["N", 0.0, 0.5, 0.5135], ["N", 0.1667, 0.8333, 0.5135], ["N", 0.0, 0.0, 0.5135], ["N", 0.1667, 0.3333, 0.5135], ["N", 0.3333, 0.6667, 0.5135], ["N", 0.3333, 0.1667, 0.5135], ["N", 0.5, 0.5, 0.5135], ["N", 0.6667, 0.8333, 0.5135], ["N", 0.5, 0.0, 0.5135], ["N", 0.6667, 0.3333, 0.5135], ["N", 0.8333, 0.6667, 0.5135], ["N", 0.8333, 0.1667, 0.5135], ["Ga", 0.0, 0.5, 0.473], ["Ga", 0.1667, 0.8333, 0.473], ["Ga", 0.0, 0.0, 0.473], ["Ga", 0.1667, 0.3333, 0.473], ["Ga", 0.3333, 0.6667, 0.473], ["Ga", 0.3333, 0.1667, 0.473], ["Ga", 0.5, 0.5, 0.473], ["Ga", 0.6667, 0.8333, 0.473], ["Ga", 0.5, 0.0, 0.473], ["Ga", 0.6667, 0.3333, 0.473], ["Ga", 0.8333, 0.6667, 0.473], ["Ga", 0.8333, 0.1667, 0.473], ["N", 0.1667, 0.6667, 0.4598], ["N", 0.3333, 1.0, 0.4598], ["N", 0.1667, 0.1667, 0.4598], ["N", 0.3333, 0.5, 0.4598], ["N", 0.5, 0.8333, 0.4598], ["N", 0.5, 0.3333, 0.4598], ["N", 0.6667, 0.6667, 0.4598], ["N", 0.8333, 1.0, 0.4598], ["N", 0.6667, 0.1667, 0.4598], ["N", 0.8333, 0.5, 0.4598], ["N", 0.0, 0.8333, 0.4598], ["N", 1.0, 0.3333, 0.4598], ["Ga", 0.1667, 0.6667, 0.4193], ["Ga", 0.3333, 1.0, 0.4193], ["Ga", 0.1667, 0.1667, 0.4193], ["Ga", 0.3333, 0.5, 0.4193], ["Ga", 0.5, 0.8333, 0.4193], ["Ga", 0.5, 0.3333, 0.4193], ["Ga", 0.6667, 0.6667, 0.4193], ["Ga", 0.8333, 1.0, 0.4193], ["Ga", 0.6667, 0.1667, 0.4193], ["Ga", 0.8333, 0.5, 0.4193], ["Ga", 0.0, 0.8333, 0.4193], ["Ga", 1.0, 0.3333, 0.4193], ["N", 0.0, 0.5, 0.406], ["N", 0.1667, 0.8333, 0.406], ["N", 0.0, 0.0, 0.406], ["N", 0.1667, 0.3333, 0.406], ["N", 0.3333, 0.6667, 0.406], ["N", 0.3333, 0.1667, 0.406], ["N", 0.5, 0.5, 0.406], ["N", 0.6667, 0.8333, 0.406], ["N", 0.5, 0.0, 0.406], ["N", 0.6667, 0.3333, 0.406], ["N", 0.8333, 0.6667, 0.406], ["N", 0.8333, 0.1667, 0.406], ["Ga", 0.0, 0.5, 0.3655], ["Ga", 0.1667, 0.8333, 0.3655], ["Ga", 0.0, 0.0, 0.3655], ["Ga", 0.1667, 0.3333, 0.3655], ["Ga", 0.3333, 0.6667, 0.3655], ["Ga", 0.3333, 0.1667, 0.3655], ["Ga", 0.5, 0.5, 0.3655], ["Ga", 0.6667, 0.8333, 0.3655], ["Ga", 0.5, 0.0, 0.3655], ["Ga", 0.6667, 0.3333, 0.3655], ["Ga", 0.8333, 0.6667, 0.3655], ["Ga", 0.8333, 0.1667, 0.3655], ["N", 0.1667, 0.6667, 0.3523], ["N", 0.3333, 1.0, 0.3523], ["N", 0.1667, 0.1667, 0.3523], ["N", 0.3333, 0.5, 0.3523], ["N", 0.5, 0.8333, 0.3523], ["N", 0.5, 0.3333, 0.3523], ["N", 0.6667, 0.6667, 0.3523], ["N", 0.8333, 1.0, 0.3523], ["N", 0.6667, 0.1667, 0.3523], ["N", 0.8333, 0.5, 0.3523], ["N", 0.0, 0.8333, 0.3523], ["N", 1.0, 0.3333, 0.3523], ["H", 0.3333, 1.0, 0.3312], ["H", 0.1667, 0.1667, 0.3312], ["H", 0.3333, 0.5, 0.3312], ["H", 0.5, 0.8333, 0.3312], ["H", 0.6667, 0.6667, 0.3312], ["H", 0.6667, 0.1667, 0.3312], ["H", 0.8333, 0.5, 0.3312], ["H", 0.0, 0.8333, 0.3312], ["H", 1.0, 0.3333, 0.3312], ["Ga", 0.9977, 0.5057, 0.9984], ["Ga", 0.1671, 0.8355, 0.0037], ["Ga", 0.9973, 0.0022, 0.0009], ["Ga", 0.1659, 0.3399, 0.9982], ["Ga", 0.335, 0.6698, 0.9977], ["Ga", 0.3246, 0.1606, 0.9996], ["Ga", 0.5091, 0.4965, 0.9979], ["Ga", 0.665, 0.8331, 0.0012], ["Ga", 0.4996, 0.0027, 0.0034], ["Ga", 0.6671, 0.331, 0.0017], ["Ga", 0.837, 0.6725, 0.0005], ["Ga", 0.8326, 0.1632, 0.0012], ["N", 0.1673, 0.6641, 0.0128], ["N", 0.3324, 0.002, 0.0157], ["N", 0.1627, 0.1724, 0.0126], ["N", 0.3416, 0.5045, 0.0104], ["N", 0.4976, 0.8321, 0.0136], ["N", 0.4962, 0.3267, 0.0129], ["N", 0.6671, 0.6666, 0.0129], ["N", 0.8317, 0.9993, 0.0148], ["N", 0.6692, 0.1665, 0.0142], ["N", 0.8317, 0.502, 0.0136], ["N", 0.0022, 0.8393, 0.0145], ["N", 0.9964, 0.3368, 0.0123], ["Ga", 0.167, 0.6652, 0.0535], ["Ga", 0.3333, 0.0011, 0.0549], ["Ga", 0.1663, 0.1678, 0.0532], ["Ga", 0.3352, 0.501, 0.0523], ["Ga", 0.4993, 0.8323, 0.0539], ["Ga", 0.4989, 0.3323, 0.0534], ["Ga", 0.6665, 0.6661, 0.0534], ["Ga", 0.8333, 0.9999, 0.0544], ["Ga", 0.6675, 0.1669, 0.0544], ["Ga", 0.8338, 0.5006, 0.0537], ["Ga", 0.9999, 0.8343, 0.0544], ["Ga", 0.9998, 0.3342, 0.0531], ["N", 0.0, 0.5, 0.067], ["N", 0.1667, 0.8333, 0.067], ["N", 0.0, 0.0, 0.067], ["N", 0.1667, 0.3333, 0.067], ["N", 0.3333, 0.6667, 0.067], ["N", 0.3333, 0.1667, 0.067], ["N", 0.5, 0.5, 0.067], ["N", 0.6667, 0.8333, 0.067], ["N", 0.5, 0.0, 0.067], ["N", 0.6667, 0.3333, 0.067], ["N", 0.8333, 0.6667, 0.067], ["N", 0.8333, 0.1667, 0.067], ["Ga", 0.0, 0.5, 0.1075], ["Ga", 0.1667, 0.8333, 0.1075], ["Ga", 0.0, 0.0, 0.1075], ["Ga", 0.1667, 0.3333, 0.1075], ["Ga", 0.3333, 0.6667, 0.1075], ["Ga", 0.3333, 0.1667, 0.1075], ["Ga", 0.5, 0.5, 0.1075], ["Ga", 0.6667, 0.8333, 0.1075], ["Ga", 0.5, 0.0, 0.1075], ["Ga", 0.6667, 0.3333, 0.1075], ["Ga", 0.8333, 0.6667, 0.1075], ["Ga", 0.8333, 0.1667, 0.1075], ["N", 0.1667, 0.6667, 0.1207], ["N", 0.3333, 1.0, 0.1207], ["N", 0.1667, 0.1667, 0.1207], ["N", 0.3333, 0.5, 0.1207], ["N", 0.5, 0.8333, 0.1207], ["N", 0.5, 0.3333, 0.1207], ["N", 0.6667, 0.6667, 0.1207], ["N", 0.8333, 1.0, 0.1207], ["N", 0.6667, 0.1667, 0.1207], ["N", 0.8333, 0.5, 0.1207], ["N", 0.0, 0.8333, 0.1207], ["N", 1.0, 0.3333, 0.1207], ["Ga", 0.1667, 0.6667, 0.1612], ["Ga", 0.3333, 1.0, 0.1612], ["Ga", 0.1667, 0.1667, 0.1612], ["Ga", 0.3333, 0.5, 0.1612], ["Ga", 0.5, 0.8333, 0.1612], ["Ga", 0.5, 0.3333, 0.1612], ["Ga", 0.6667, 0.6667, 0.1612], ["Ga", 0.8333, 1.0, 0.1612], ["Ga", 0.6667, 0.1667, 0.1612], ["Ga", 0.8333, 0.5, 0.1612], ["Ga", 0.0, 0.8333, 0.1612], ["Ga", 1.0, 0.3333, 0.1612], ["N", 0.0, 0.5, 0.1744], ["N", 0.1667, 0.8333, 0.1744], ["N", 0.0, 0.0, 0.1744], ["N", 0.1667, 0.3333, 0.1744], ["N", 0.3333, 0.6667, 0.1744], ["N", 0.3333, 0.1667, 0.1744], ["N", 0.5, 0.5, 0.1744], ["N", 0.6667, 0.8333, 0.1744], ["N", 0.5, 0.0, 0.1744], ["N", 0.6667, 0.3333, 0.1744], ["N", 0.8333, 0.6667, 0.1744], ["N", 0.8333, 0.1667, 0.1744], ["Ga", 0.0, 0.5, 0.2149], ["Ga", 0.1667, 0.8333, 0.2149], ["Ga", 0.0, 0.0, 0.2149], ["Ga", 0.1667, 0.3333, 0.2149], ["Ga", 0.3333, 0.6667, 0.2149], ["Ga", 0.3333, 0.1667, 0.2149], ["Ga", 0.5, 0.5, 0.2149], ["Ga", 0.6667, 0.8333, 0.2149], ["Ga", 0.5, 0.0, 0.2149], ["Ga", 0.6667, 0.3333, 0.2149], ["Ga", 0.8333, 0.6667, 0.2149], ["Ga", 0.8333, 0.1667, 0.2149], ["N", 0.1667, 0.6667, 0.2282], ["N", 0.3333, 1.0, 0.2282], ["N", 0.1667, 0.1667, 0.2282], ["N", 0.3333, 0.5, 0.2282], ["N", 0.5, 0.8333, 0.2282], ["N", 0.5, 0.3333, 0.2282], ["N", 0.6667, 0.6667, 0.2282], ["N", 0.8333, 1.0, 0.2282], ["N", 0.6667, 0.1667, 0.2282], ["N", 0.8333, 0.5, 0.2282], ["N", 0.0, 0.8333, 0.2282], ["N", 1.0, 0.3333, 0.2282], ["H", 0.3333, 1.0, 0.2493], ["H", 0.1667, 0.1667, 0.2493], ["H", 0.3333, 0.5, 0.2493], ["H", 0.5, 0.8333, 0.2493], ["H", 0.6667, 0.6667, 0.2493], ["H", 0.6667, 0.1667, 0.2493], ["H", 0.8333, 0.5, 0.2493], ["H", 0.0, 0.8333, 0.2493], ["H", 1.0, 0.3333, 0.2493], ["O", 0.3493, 0.7293, 0.9585], ["O", 0.5349, 0.8542, 0.9005], ["Si", 0.7219, 0.3612, 0.7006], ["O", 0.0065, 0.361, 0.9178], ["O", 0.4706, 0.1127, 0.8671], ["O", 0.2521, 0.1922, 0.6722], ["O", 0.9447, 0.752, 0.7246], ["O", 0.8407, 0.8148, 0.8004], ["Si", 0.9249, 0.6248, 0.9418], ["O", 0.1495, 0.9204, 0.6715], ["O", 0.3164, 0.6678, 0.6168], ["Zn", 0.586, 0.4878, 0.7437], ["Zn", 0.6226, 0.9798, 0.7627], ["Zn", 0.1764, 0.1605, 0.6347], ["O", 0.4046, 0.7395, 0.8369], ["Si", 0.2827, 0.0654, 0.6808], ["Zn", 0.605, 0.8554, 0.8334], ["O", 0.573, 0.6221, 0.8118], ["Si", 0.2923, 0.7956, 0.8371], ["O", 0.9913, 0.1178, 0.8179], ["O", 0.0269, 0.1446, 0.8765], ["O", 0.3464, 0.1882, 0.6185], ["O", 0.7756, 0.5131, 0.9263], ["Zn", 0.8396, 0.8223, 0.7403], ["O", 0.7603, 0.3248, 0.7804], ["O", 0.6744, 0.8323, 0.6164], ["Si", 0.8201, 0.9879, 0.9508], ["Zn", 0.5214, 0.2491, 0.6408], ["Zn", 0.0838, 0.8256, 0.8849], ["O", 0.8084, 0.9339, 0.7118], ["Si", 0.5884, 0.2492, 0.7844], ["O", 0.2908, 0.5095, 0.9151], ["Zn", 0.8133, 0.9928, 0.6346], ["Zn", 0.3492, 0.5351, 0.6387], ["O", 0.0007, 0.9985, 0.6221], ["O", 0.6964, 0.3563, 0.6682], ["O", 0.8129, 0.5269, 0.8164], ["Zn", 0.3747, 0.5636, 0.8182], ["O", 0.473, 0.0036, 0.9659], ["Si", 0.0165, 0.3787, 0.6913], ["Zn", 0.8456, 0.6636, 0.6924], ["O", 0.9339, 0.368, 0.8243], ["O", 0.3341, 0.8059, 0.662], ["O", 0.7126, 0.4897, 0.7147], ["O", 0.5641, 0.4824, 0.9619], ["O", 0.2801, 0.1245, 0.963], ["O", 0.8645, 0.1731, 0.6163], ["O", 0.0701, 0.2893, 0.7102], ["O", 0.5181, 0.104, 0.7688], ["Zn", 0.612, 0.4675, 0.8163], ["O", 0.8313, 0.1389, 0.9617], ["O", 0.6331, 0.2215, 0.7191], ["O", 0.9688, 0.5205, 0.9599], ["O", 0.7267, 0.1188, 0.8901], ["O", 0.9603, 0.2848, 0.6624], ["O", 0.8191, 0.1124, 0.7567], ["O", 0.1541, 0.2384, 0.9243], ["Zn", 0.0139, 0.8163, 0.6408], ["O", 0.0007, 0.5365, 0.7797], ["O", 0.1556, 0.4006, 0.9636], ["O", 0.9886, 0.8448, 0.8536], ["O", 0.4979, 0.5228, 0.62], ["Si", 0.8809, 0.4377, 0.8024], ["Zn", 0.8652, 0.3223, 0.9459], ["O", 0.1333, 0.0067, 0.9057], ["O", 0.6746, 0.3501, 0.6167], ["O", 0.1874, 0.8414, 0.9657], ["O", 0.4234, 0.4582, 0.7226], ["Zn", 0.7969, 0.2571, 0.7431], ["O", 0.2706, 0.7326, 0.7682], ["O", 0.2164, 0.795, 0.7191], ["O", 0.4769, 0.9035, 0.7346], ["O", 0.9646, 0.9938, 0.9621], ["Zn", 0.9429, 0.9897, 0.8484], ["Zn", 0.9483, 0.1103, 0.7287], ["Zn", 0.12, 0.9085, 0.7268], ["Zn", 0.9151, 0.7222, 0.8246], ["O", 0.1599, 0.696, 0.8176], ["O", 0.5616, 0.7275, 0.7001], ["Si", 0.159, 0.3861, 0.9304], ["Zn", 0.4525, 0.0713, 0.7302], ["O", 0.2938, 0.0752, 0.7151], ["Zn", 0.4213, 0.9401, 0.8874], ["O", 0.9564, 0.6452, 0.6641], ["O", 0.0193, 0.0055, 0.7503], ["O", 0.2974, 0.2463, 0.8801], ["O", 0.3408, 0.9329, 0.9225], ["Si", 0.4184, 0.5847, 0.7056], ["O", 0.3116, 0.157, 0.8309], ["O", 0.8423, 0.6694, 0.6181], ["O", 0.2094, 0.5003, 0.7959], ["O", 0.4365, 0.0988, 0.6691], ["O", 0.5083, 0.3959, 0.8512], ["O", 0.5286, 0.2975, 0.9212], ["O", 0.3733, 0.9517, 0.823], ["Si", 0.6344, 0.4124, 0.9437], ["O", 0.266, 0.3789, 0.8355], ["O", 0.4613, 0.9515, 0.6185], ["O", 0.3258, 0.6281, 0.7247], ["Si", 0.337, 0.2969, 0.8479], ["Zn", 0.9748, 0.0308, 0.7854], ["O", 0.1246, 0.5307, 0.6828], ["Si", 0.3187, 0.8095, 0.6292], ["O", 0.6657, 0.6855, 0.7589], ["Si", 0.9897, 0.3184, 0.6299], ["O", 0.6804, 0.3173, 0.9631], ["O", 0.5507, 0.3715, 0.7783], ["Si", 0.3349, 0.8677, 0.9527], ["O", 0.8801, 0.3719, 0.7081], ["Si", 0.1485, 0.1538, 0.8968], ["Si", 0.7048, 0.85, 0.6868], ["O", 0.6317, 0.8643, 0.7933], ["Zn", 0.4196, 0.1259, 0.9405], ["O", 0.8848, 0.7065, 0.9643], ["Si", 0.4273, 0.1065, 0.8347], ["O", 0.247, 0.8091, 0.8681], ["Zn", 0.6772, 0.6732, 0.6332], ["O", 0.6825, 0.9599, 0.6675], ["O", 0.1439, 0.3335, 0.6205], ["O", 0.7673, 0.7682, 0.6685], ["Zn", 0.1417, 0.7116, 0.6825], ["O", 0.8066, 0.9672, 0.9173], ["Zn", 0.8319, 0.4932, 0.6391], ["Zn", 0.2582, 0.319, 0.6995], ["O", 0.5665, 0.2189, 0.8178], ["Zn", 0.9221, 0.2309, 0.8883], ["Zn", 0.5195, 0.2938, 0.883], ["Zn", 0.0738, 0.3166, 0.8176], ["Si", 0.3223, 0.7638, 0.7358], ["O", 0.351, 0.5025, 0.6768], ["Zn", 0.4166, 0.691, 0.9216], ["Si", 0.7002, 0.9615, 0.8926], ["O", 0.0313, 0.729, 0.9196], ["O", 0.6811, 0.8589, 0.9638], ["Zn", 0.5195, 0.9791, 0.6646], ["O", 0.1801, 0.8132, 0.6177], ["Zn", 0.1091, 0.9528, 0.9445], ["Si", 0.6789, 0.745, 0.7899], ["O", 0.7344, 0.9116, 0.8628], ["O", 0.982, 0.4528, 0.6184], ["Si", 0.1632, 0.6143, 0.789]]}, "structure_after_r2scan": {"lattice_angstrom": [[9.567, 5.524, 0.0], [-9.567, 5.524, 0.0], [0.0, 0.0, 48.336]], "sites_fractional": [["Ga", 0.9984, 0.4957, 0.58], ["Ga", 0.167, 0.831, 0.5795], ["Ga", 0.9981, 0.9967, 0.5826], ["Ga", 0.165, 0.331, 0.5801], ["Ga", 0.3323, 0.6634, 0.5784], ["Ga", 0.3378, 0.1682, 0.5813], ["Ga", 0.5005, 0.4984, 0.5822], ["Ga", 0.6653, 0.8291, 0.5793], ["Ga", 0.4969, 0.9939, 0.581], ["Ga", 0.6668, 0.3342, 0.5801], ["Ga", 0.8336, 0.6644, 0.5803], ["Ga", 0.8325, 0.1634, 0.5781], ["N", 0.1638, 0.6623, 0.5666], ["N", 0.3335, 0.9994, 0.5673], ["N", 0.1655, 0.1642, 0.5686], ["N", 0.3318, 0.4958, 0.5677], ["N", 0.4988, 0.8303, 0.5664], ["N", 0.5002, 0.3345, 0.5669], ["N", 0.666, 0.6621, 0.5668], ["N", 0.8349, 0.9976, 0.5668], ["N", 0.6635, 0.162, 0.5679], ["N", 0.8359, 0.4993, 0.5668], ["N", 0.0014, 0.8339, 0.5678], ["N", 0.0005, 0.3314, 0.5662], ["Ga", 0.1658, 0.6659, 0.5265], ["Ga", 0.3337, 0.0005, 0.527], ["Ga", 0.1663, 0.1658, 0.5276], ["Ga", 0.3337, 0.4991, 0.527], ["Ga", 0.5003, 0.8336, 0.5265], ["Ga", 0.4999, 0.334, 0.5271], ["Ga", 0.6663, 0.6654, 0.5269], ["Ga", 0.8341, 0.9993, 0.5267], ["Ga", 0.6655, 0.1659, 0.527], ["Ga", 0.8337, 0.5002, 0.5268], ["Ga", 1.0, 0.8338, 0.5272], ["Ga", 0.0006, 0.3337, 0.5263], ["N", 0.0, 0.5, 0.5135], ["N", 0.1667, 0.8333, 0.5135], ["N", 0.0, 0.0, 0.5135], ["N", 0.1667, 0.3333, 0.5135], ["N", 0.3333, 0.6667, 0.5135], ["N", 0.3333, 0.1667, 0.5135], ["N", 0.5, 0.5, 0.5135], ["N", 0.6667, 0.8333, 0.5135], ["N", 0.5, 0.0, 0.5135], ["N", 0.6667, 0.3333, 0.5135], ["N", 0.8333, 0.6667, 0.5135], ["N", 0.8333, 0.1667, 0.5135], ["Ga", 0.0, 0.5, 0.473], ["Ga", 0.1667, 0.8333, 0.473], ["Ga", 0.0, 0.0, 0.473], ["Ga", 0.1667, 0.3333, 0.473], ["Ga", 0.3333, 0.6667, 0.473], ["Ga", 0.3333, 0.1667, 0.473], ["Ga", 0.5, 0.5, 0.473], ["Ga", 0.6667, 0.8333, 0.473], ["Ga", 0.5, 0.0, 0.473], ["Ga", 0.6667, 0.3333, 0.473], ["Ga", 0.8333, 0.6667, 0.473], ["Ga", 0.8333, 0.1667, 0.473], ["N", 0.1667, 0.6667, 0.4598], ["N", 0.3333, 1.0, 0.4598], ["N", 0.1667, 0.1667, 0.4598], ["N", 0.3333, 0.5, 0.4598], ["N", 0.5, 0.8333, 0.4598], ["N", 0.5, 0.3333, 0.4598], ["N", 0.6667, 0.6667, 0.4598], ["N", 0.8333, 1.0, 0.4598], ["N", 0.6667, 0.1667, 0.4598], ["N", 0.8333, 0.5, 0.4598], ["N", 0.0, 0.8333, 0.4598], ["N", 1.0, 0.3333, 0.4598], ["Ga", 0.1667, 0.6667, 0.4193], ["Ga", 0.3333, 1.0, 0.4193], ["Ga", 0.1667, 0.1667, 0.4193], ["Ga", 0.3333, 0.5, 0.4193], ["Ga", 0.5, 0.8333, 0.4193], ["Ga", 0.5, 0.3333, 0.4193], ["Ga", 0.6667, 0.6667, 0.4193], ["Ga", 0.8333, 1.0, 0.4193], ["Ga", 0.6667, 0.1667, 0.4193], ["Ga", 0.8333, 0.5, 0.4193], ["Ga", 0.0, 0.8333, 0.4193], ["Ga", 1.0, 0.3333, 0.4193], ["N", 0.0, 0.5, 0.406], ["N", 0.1667, 0.8333, 0.406], ["N", 0.0, 0.0, 0.406], ["N", 0.1667, 0.3333, 0.406], ["N", 0.3333, 0.6667, 0.406], ["N", 0.3333, 0.1667, 0.406], ["N", 0.5, 0.5, 0.406], ["N", 0.6667, 0.8333, 0.406], ["N", 0.5, 0.0, 0.406], ["N", 0.6667, 0.3333, 0.406], ["N", 0.8333, 0.6667, 0.406], ["N", 0.8333, 0.1667, 0.406], ["Ga", 0.0, 0.5, 0.3655], ["Ga", 0.1667, 0.8333, 0.3655], ["Ga", 0.0, 0.0, 0.3655], ["Ga", 0.1667, 0.3333, 0.3655], ["Ga", 0.3333, 0.6667, 0.3655], ["Ga", 0.3333, 0.1667, 0.3655], ["Ga", 0.5, 0.5, 0.3655], ["Ga", 0.6667, 0.8333, 0.3655], ["Ga", 0.5, 0.0, 0.3655], ["Ga", 0.6667, 0.3333, 0.3655], ["Ga", 0.8333, 0.6667, 0.3655], ["Ga", 0.8333, 0.1667, 0.3655], ["N", 0.1667, 0.6667, 0.3523], ["N", 0.3333, 1.0, 0.3523], ["N", 0.1667, 0.1667, 0.3523], ["N", 0.3333, 0.5, 0.3523], ["N", 0.5, 0.8333, 0.3523], ["N", 0.5, 0.3333, 0.3523], ["N", 0.6667, 0.6667, 0.3523], ["N", 0.8333, 1.0, 0.3523], ["N", 0.6667, 0.1667, 0.3523], ["N", 0.8333, 0.5, 0.3523], ["N", 0.0, 0.8333, 0.3523], ["N", 1.0, 0.3333, 0.3523], ["H", 0.3333, 1.0, 0.3312], ["H", 0.1667, 0.1667, 0.3312], ["H", 0.3333, 0.5, 0.3312], ["H", 0.5, 0.8333, 0.3312], ["H", 0.6667, 0.6667, 0.3312], ["H", 0.6667, 0.1667, 0.3312], ["H", 0.8333, 0.5, 0.3312], ["H", 0.0, 0.8333, 0.3312], ["H", 1.0, 0.3333, 0.3312], ["Ga", 0.9986, 0.5069, 0.9983], ["Ga", 0.1678, 0.8364, 0.0037], ["Ga", 0.9983, 0.0036, 0.0007], ["Ga", 0.1665, 0.3417, 0.9981], ["Ga", 0.3357, 0.6709, 0.9976], ["Ga", 0.3245, 0.1612, 0.9993], ["Ga", 0.51, 0.4971, 0.9978], ["Ga", 0.6654, 0.8342, 0.001], ["Ga", 0.5, 0.0039, 0.0032], ["Ga", 0.668, 0.3319, 0.0017], ["Ga", 0.8375, 0.6732, 0.0006], ["Ga", 0.8333, 0.1642, 0.0011], ["N", 0.1679, 0.665, 0.0128], ["N", 0.333, 0.003, 0.0157], ["N", 0.1631, 0.1738, 0.0126], ["N", 0.3426, 0.5057, 0.0103], ["N", 0.4985, 0.8335, 0.0135], ["N", 0.4969, 0.3273, 0.0128], ["N", 0.6676, 0.6676, 0.0128], ["N", 0.8325, 0.0003, 0.0147], ["N", 0.6699, 0.1674, 0.0141], ["N", 0.8327, 0.5031, 0.0136], ["N", 0.0028, 0.8405, 0.0145], ["N", 0.997, 0.3379, 0.0122], ["Ga", 0.167, 0.6653, 0.0535], ["Ga", 0.3334, 0.0012, 0.0549], ["Ga", 0.1663, 0.168, 0.0532], ["Ga", 0.3353, 0.5012, 0.0523], ["Ga", 0.4993, 0.8325, 0.0538], ["Ga", 0.4989, 0.3323, 0.0533], ["Ga", 0.6665, 0.6663, 0.0533], ["Ga", 0.8334, 0.0, 0.0544], ["Ga", 0.6675, 0.1669, 0.0543], ["Ga", 0.8339, 0.5007, 0.0537], ["Ga", 0.0, 0.8346, 0.0544], ["Ga", 0.9998, 0.3344, 0.053], ["N", 0.0, 0.5, 0.067], ["N", 0.1667, 0.8333, 0.067], ["N", 0.0, 0.0, 0.067], ["N", 0.1667, 0.3333, 0.067], ["N", 0.3333, 0.6667, 0.067], ["N", 0.3333, 0.1667, 0.067], ["N", 0.5, 0.5, 0.067], ["N", 0.6667, 0.8333, 0.067], ["N", 0.5, 0.0, 0.067], ["N", 0.6667, 0.3333, 0.067], ["N", 0.8333, 0.6667, 0.067], ["N", 0.8333, 0.1667, 0.067], ["Ga", 0.0, 0.5, 0.1075], ["Ga", 0.1667, 0.8333, 0.1075], ["Ga", 0.0, 0.0, 0.1075], ["Ga", 0.1667, 0.3333, 0.1075], ["Ga", 0.3333, 0.6667, 0.1075], ["Ga", 0.3333, 0.1667, 0.1075], ["Ga", 0.5, 0.5, 0.1075], ["Ga", 0.6667, 0.8333, 0.1075], ["Ga", 0.5, 0.0, 0.1075], ["Ga", 0.6667, 0.3333, 0.1075], ["Ga", 0.8333, 0.6667, 0.1075], ["Ga", 0.8333, 0.1667, 0.1075], ["N", 0.1667, 0.6667, 0.1207], ["N", 0.3333, 1.0, 0.1207], ["N", 0.1667, 0.1667, 0.1207], ["N", 0.3333, 0.5, 0.1207], ["N", 0.5, 0.8333, 0.1207], ["N", 0.5, 0.3333, 0.1207], ["N", 0.6667, 0.6667, 0.1207], ["N", 0.8333, 1.0, 0.1207], ["N", 0.6667, 0.1667, 0.1207], ["N", 0.8333, 0.5, 0.1207], ["N", 0.0, 0.8333, 0.1207], ["N", 1.0, 0.3333, 0.1207], ["Ga", 0.1667, 0.6667, 0.1612], ["Ga", 0.3333, 1.0, 0.1612], ["Ga", 0.1667, 0.1667, 0.1612], ["Ga", 0.3333, 0.5, 0.1612], ["Ga", 0.5, 0.8333, 0.1612], ["Ga", 0.5, 0.3333, 0.1612], ["Ga", 0.6667, 0.6667, 0.1612], ["Ga", 0.8333, 1.0, 0.1612], ["Ga", 0.6667, 0.1667, 0.1612], ["Ga", 0.8333, 0.5, 0.1612], ["Ga", 0.0, 0.8333, 0.1612], ["Ga", 1.0, 0.3333, 0.1612], ["N", 0.0, 0.5, 0.1744], ["N", 0.1667, 0.8333, 0.1744], ["N", 0.0, 0.0, 0.1744], ["N", 0.1667, 0.3333, 0.1744], ["N", 0.3333, 0.6667, 0.1744], ["N", 0.3333, 0.1667, 0.1744], ["N", 0.5, 0.5, 0.1744], ["N", 0.6667, 0.8333, 0.1744], ["N", 0.5, 0.0, 0.1744], ["N", 0.6667, 0.3333, 0.1744], ["N", 0.8333, 0.6667, 0.1744], ["N", 0.8333, 0.1667, 0.1744], ["Ga", 0.0, 0.5, 0.2149], ["Ga", 0.1667, 0.8333, 0.2149], ["Ga", 0.0, 0.0, 0.2149], ["Ga", 0.1667, 0.3333, 0.2149], ["Ga", 0.3333, 0.6667, 0.2149], ["Ga", 0.3333, 0.1667, 0.2149], ["Ga", 0.5, 0.5, 0.2149], ["Ga", 0.6667, 0.8333, 0.2149], ["Ga", 0.5, 0.0, 0.2149], ["Ga", 0.6667, 0.3333, 0.2149], ["Ga", 0.8333, 0.6667, 0.2149], ["Ga", 0.8333, 0.1667, 0.2149], ["N", 0.1667, 0.6667, 0.2282], ["N", 0.3333, 1.0, 0.2282], ["N", 0.1667, 0.1667, 0.2282], ["N", 0.3333, 0.5, 0.2282], ["N", 0.5, 0.8333, 0.2282], ["N", 0.5, 0.3333, 0.2282], ["N", 0.6667, 0.6667, 0.2282], ["N", 0.8333, 1.0, 0.2282], ["N", 0.6667, 0.1667, 0.2282], ["N", 0.8333, 0.5, 0.2282], ["N", 0.0, 0.8333, 0.2282], ["N", 1.0, 0.3333, 0.2282], ["H", 0.3333, 1.0, 0.2493], ["H", 0.1667, 0.1667, 0.2493], ["H", 0.3333, 0.5, 0.2493], ["H", 0.5, 0.8333, 0.2493], ["H", 0.6667, 0.6667, 0.2493], ["H", 0.6667, 0.1667, 0.2493], ["H", 0.8333, 0.5, 0.2493], ["H", 0.0, 0.8333, 0.2493], ["H", 1.0, 0.3333, 0.2493], ["O", 0.352, 0.7322, 0.9587], ["O", 0.5387, 0.8611, 0.9007], ["Si", 0.7212, 0.3603, 0.7011], ["O", 0.0088, 0.3658, 0.9175], ["O", 0.4742, 0.1154, 0.8675], ["O", 0.2525, 0.1927, 0.6727], ["O", 0.9417, 0.7503, 0.7254], ["O", 0.836, 0.8173, 0.8012], ["Si", 0.9252, 0.6267, 0.9418], ["O", 0.1481, 0.9212, 0.6716], ["O", 0.3163, 0.6678, 0.6169], ["Zn", 0.5873, 0.4888, 0.7441], ["Zn", 0.619, 0.9798, 0.7632], ["Zn", 0.1764, 0.1581, 0.6352], ["O", 0.4053, 0.74, 0.8381], ["Si", 0.2813, 0.0648, 0.6814], ["Zn", 0.605, 0.8593, 0.8338], ["O", 0.5703, 0.6209, 0.8119], ["Si", 0.2942, 0.7974, 0.8376], ["O", 0.9887, 0.1216, 0.818], ["O", 0.0306, 0.1503, 0.8764], ["O", 0.3463, 0.187, 0.6187], ["O", 0.7771, 0.5145, 0.9261], ["Zn", 0.8379, 0.8238, 0.7408], ["O", 0.7634, 0.3259, 0.781], ["O", 0.6755, 0.832, 0.6164], ["Si", 0.8213, 0.9901, 0.9506], ["Zn", 0.5208, 0.2483, 0.6414], ["Zn", 0.0862, 0.831, 0.8847], ["O", 0.8133, 0.9358, 0.711], ["Si", 0.5917, 0.2497, 0.7848], ["O", 0.292, 0.5173, 0.9152], ["Zn", 0.8128, 0.9919, 0.6349], ["Zn", 0.3471, 0.5341, 0.639], ["O", 0.0006, 0.9979, 0.6222], ["O", 0.6951, 0.3535, 0.6686], ["O", 0.8131, 0.5307, 0.8162], ["Zn", 0.3739, 0.5646, 0.8189], ["O", 0.4737, 0.0065, 0.9658], ["Si", 0.0153, 0.3772, 0.6913], ["Zn", 0.8453, 0.6637, 0.693], ["O", 0.9369, 0.3747, 0.8251], ["O", 0.3319, 0.8042, 0.6622], ["O", 0.7113, 0.4892, 0.7147], ["O", 0.5647, 0.4818, 0.9618], ["O", 0.2778, 0.1239, 0.963], ["O", 0.8649, 0.1721, 0.6163], ["O", 0.0698, 0.2888, 0.7102], ["O", 0.521, 0.1037, 0.7694], ["Zn", 0.6113, 0.4679, 0.8159], ["O", 0.8325, 0.1407, 0.9616], ["O", 0.6331, 0.2223, 0.72], ["O", 0.9703, 0.5234, 0.9597], ["O", 0.7318, 0.1267, 0.8909], ["O", 0.9577, 0.2833, 0.6626], ["O", 0.8175, 0.1089, 0.7568], ["O", 0.1584, 0.2454, 0.9242], ["Zn", 0.0117, 0.815, 0.6413], ["O", 0.0023, 0.5398, 0.78], ["O", 0.156, 0.4037, 0.9637], ["O", 0.9895, 0.8489, 0.8537], ["O", 0.4958, 0.5223, 0.62], ["Si", 0.8828, 0.4418, 0.8028], ["Zn", 0.867, 0.324, 0.9457], ["O", 0.1352, 0.0114, 0.9059], ["O", 0.6732, 0.3493, 0.6169], ["O", 0.1876, 0.8412, 0.9658], ["O", 0.4229, 0.4583, 0.7232], ["Zn", 0.7983, 0.2564, 0.7436], ["O", 0.2719, 0.7345, 0.7684], ["O", 0.2133, 0.7923, 0.7192], ["O", 0.4757, 0.9039, 0.7344], ["O", 0.965, 0.995, 0.962], ["Zn", 0.9445, 0.9945, 0.8483], ["Zn", 0.9493, 0.1106, 0.7285], ["Zn", 0.1174, 0.9062, 0.7273], ["Zn", 0.9112, 0.7249, 0.825], ["O", 0.163, 0.6995, 0.8179], ["O", 0.5641, 0.7281, 0.7012], ["Si", 0.1609, 0.3919, 0.9304], ["Zn", 0.4518, 0.0717, 0.7306], ["O", 0.2913, 0.0729, 0.7157], ["Zn", 0.423, 0.943, 0.8876], ["O", 0.955, 0.6441, 0.6646], ["O", 0.0169, 0.0051, 0.7508], ["O", 0.3001, 0.2484, 0.8804], ["O", 0.3398, 0.9329, 0.9225], ["Si", 0.4197, 0.5855, 0.7062], ["O", 0.3147, 0.1584, 0.8312], ["O", 0.8417, 0.6686, 0.6182], ["O", 0.2098, 0.5023, 0.7962], ["O", 0.4353, 0.0977, 0.6699], ["O", 0.5104, 0.3984, 0.8513], ["O", 0.5314, 0.2982, 0.9211], ["O", 0.3782, 0.9535, 0.8236], ["Si", 0.6365, 0.4129, 0.9436], ["O", 0.2666, 0.3787, 0.8357], ["O", 0.46, 0.9509, 0.6186], ["O", 0.3256, 0.6284, 0.7248], ["Si", 0.3391, 0.2982, 0.8481], ["Zn", 0.9675, 0.0341, 0.7853], ["O", 0.1244, 0.5284, 0.6825], ["Si", 0.3177, 0.8091, 0.6294], ["O", 0.6641, 0.687, 0.7592], ["Si", 0.9891, 0.3175, 0.6302], ["O", 0.6842, 0.3199, 0.9631], ["O", 0.5526, 0.3705, 0.7783], ["Si", 0.3361, 0.8699, 0.9528], ["O", 0.8797, 0.3709, 0.7083], ["Si", 0.1511, 0.1588, 0.897], ["Si", 0.7049, 0.8491, 0.687], ["O", 0.6257, 0.8631, 0.7937], ["Zn", 0.4139, 0.1264, 0.9395], ["O", 0.8834, 0.7068, 0.9644], ["Si", 0.4308, 0.1084, 0.835], ["O", 0.2473, 0.8126, 0.8684], ["Zn", 0.6753, 0.6714, 0.6333], ["O", 0.679, 0.9563, 0.6676], ["O", 0.1435, 0.3334, 0.6208], ["O", 0.7655, 0.7662, 0.6685], ["Zn", 0.1402, 0.7088, 0.6827], ["O", 0.8091, 0.9706, 0.9173], ["Zn", 0.83, 0.492, 0.6395], ["Zn", 0.2593, 0.3213, 0.6997], ["O", 0.5698, 0.2205, 0.8183], ["Zn", 0.9269, 0.2385, 0.8874], ["Zn", 0.5249, 0.2978, 0.8828], ["Zn", 0.0749, 0.3201, 0.8182], ["Si", 0.3213, 0.7638, 0.7359], ["O", 0.3546, 0.5048, 0.6771], ["Zn", 0.4218, 0.6976, 0.9216], ["Si", 0.7039, 0.9688, 0.8928], ["O", 0.0303, 0.7353, 0.9198], ["O", 0.682, 0.8608, 0.9635], ["Zn", 0.5164, 0.9766, 0.6656], ["O", 0.1789, 0.8122, 0.6178], ["Zn", 0.1045, 0.9468, 0.9442], ["Si", 0.675, 0.7455, 0.7903], ["O", 0.7364, 0.9196, 0.8629], ["O", 0.9807, 0.4515, 0.6185], ["Si", 0.1648, 0.6173, 0.7894]]}, "definitions": "The barrier for holes is the channel's valence edge less the insulator's, and that for electrons is the insulator's conduction edge less the channel's. By our own rule, the glass's valence edge passes over one filled level for every 20 anions, which in oxides usually puts it 0.2 to 0.7 eV under the highest, and with nitrogen can put it further. Its conduction edge passes over up to as many empty levels that are spread over fewer than ten atoms.", "run_times": ["r²SCAN and HSE06 on the channel's crystal (4 atoms): 11 s on 16 vCPUs (Intel Xeon).", "melt, quench and vibrations of the glass with PET-MAD, 6 runs (127 atoms): 2,845 to 3,026 s each on 4 vCPUs (AMD EPYC).", "r²SCAN relaxation of the glass in the DFT code, 6 runs (127 atoms): 466 to 552 s each on 16 vCPUs (AMD EPYC, Intel Xeon).", "levels of the glass in the DFT code, once with HSE06 and twice with dielectric-dependent PBE0, 6 runs (127 atoms): 373 to 699 s each on 16 vCPUs (AMD EPYC).", "melt and quench of the insulator on the channel with PET-MAD, 10 runs (309 atoms): 1,038 to 3,419 s each on 16 vCPUs (AMD EPYC, Intel Xeon).", "r²SCAN relaxation of the stack in the DFT code, 10 runs (399 atoms): 291 to 876 s each on 16 vCPUs (AMD EPYC, Intel Xeon)."]}